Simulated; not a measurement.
{"formula": "Zr3Mn2Pt", "space_group": "P4/mmm", "property": "relaxed structure and formation energy", "method": {"name": "r²SCAN", "program": "dft", "known_error": "On magnetic metals in our tests, it missed measured formation enthalpies by 0.08 eV per atom and volumes by 2% on average. Its competing phases and elements may have used any of our builds. Put on one zero, their energies agreed within 0.13 meV per atom in nine of ten, but about one magnetic run in fifty ended in another state."}, "notes": ["A learned potential took the relaxation's first steps, and DFT finished it. No distortion of lower symmetry was looked for, except any that an order of spins or orbitals brings, so the crystal may be unstable against one.", "The values with spin–orbit coupling rest on a further run, with no atom moved and the spins started along c. All the others leave it out.", "The hull is built from a list of measured and predicted phases of these elements, in the same method. Most of those were relaxed by a learned potential and then loosely by DFT, which in a few left the potential's cell as it was.", "In our tests the cohesive energies of 22 transition metals missed by 0.4 eV per atom on average, and a compound carries its elements' errors in proportion.", "The states at the Fermi level are averaged over about 0.1 eV.", "A label such as Zr1 counts that element's sites, in the structure's order.", "The formation energy is relative to ω-Zr (lower in r²SCAN than its usual form), antiferromagnetic δ-Mn (lower in r²SCAN than its usual form) and fcc Pt.", "Our list of phases has no other structure of this formula, so none was compared.", "r²SCAN can give a metal moments that are too large, or that the real one lacks, and can choose the wrong order.", "r²SCAN's large moments on Mn made several metals' volumes over 5% too large in our tests."], "structure": {"cell": {"a": 3.304, "c": 10.248}, "sites": [["Zr", "1a", 0, 0, 0], ["Zr", "2g", 0, 0, 0.3352], ["Mn", "2h", 0.5, 0.5, 0.1722], ["Pt", "1d", 0.5, 0.5, 0.5]], "relaxed_in": "r²SCAN", "before_relaxation": {"source": "a guess, made by putting other elements into a known structure and scaling its cell", "space_group": "P4/mmm", "cell": {"a": 3.252, "c": 9.579}, "sites": [["Zr", "1a", 0, 0, 0], ["Zr", "2g", 0, 0, 0.3259], ["Mn", "2h", 0.5, 0.5, 0.1704], ["Pt", "1d", 0.5, 0.5, 0.5]]}}, "values": {"formation_energy_eV_per_atom": -0.365, "energy_above_hull_meV_per_atom": 133, "cohesive_energy_eV_per_atom": 5.23, "band_gap_eV": 0.0, "states_at_fermi_level_per_eV_per_atom": 1.0, "unenhanced_sommerfeld_coefficient_mJ_per_K2_per_mol_of_atoms": 2.35, "density_g_per_cm3": 8.59, "volume_Å3_per_atom": 18.65, "magnetic_order": "antiferromagnetic", "kind_of_order_is_decided_in_this_method": true, "net_moment_μB_per_formula_unit": 0.0, "formation_energy_with_spin_orbit_eV_per_atom": -0.361, "band_gap_with_spin_orbit_eV": 0.0, "states_at_fermi_level_with_spin_orbit_per_eV_per_atom": 0.98, "dimensions_of_bonding": 3, "is_polar": false, "nearest_neighbours_Å": {"Zr–Mn": 2.87, "Zr–Pt": 2.88}, "neighbours": {"Zr1": "8 Mn at 2.93 Å and 6 Zr (4 at 3.30 and 2 at 3.44 Å)", "Zr2": "4 Mn at 2.87 Å, 4 Pt at 2.88 Å and 6 Zr (4 at 3.30, 1 at 3.38 and 1 at 3.44 Å)", "Mn": "8 Zr (4 at 2.87 and 4 at 2.93 Å), 4 Mn at 3.30 Å and 1 Pt at 3.36 Å", "Pt": "8 Zr at 2.88 Å, 4 Pt at 3.30 Å and 2 Mn at 3.36 Å"}, "lowest_mixture_of_other_formulas": [{"formula": "ZrMn2", "space_group": "P6_3/mmc", "share_of_atoms": 0.5, "formation_energy_eV_per_atom": -0.171, "structure_is_from": "the Materials Project"}, {"formula": "Zr2Pt", "space_group": "I4/mcm", "share_of_atoms": 0.5, "formation_energy_eV_per_atom": -0.825, "structure_is_by_analogy": true}], "energy_above_that_mixture_meV_per_atom": 133}, "run_times": {"relaxation_and_ground_state": ["The learned potential PET-OMat, first guess at the structure, which DFT may not use (6 atoms): 8 s on 4 vCPUs (AMD EPYC).", "r²SCAN single point, 2 runs (6 atoms, spin-polarised): 12 s (100 k-points) and 30 s (288 k-points, light settings) on 4 vCPUs (AMD EPYC).", "r²SCAN relaxation, 6 runs (spin-polarised): from 8 s (6 atoms, 324 k-points, 5 steps) to 48 s (12 atoms, 180 k-points, 13 steps) on 16 vCPUs (AMD EPYC), summing to 2.4 min.", "r²SCAN single point, 15 runs (spin-polarised): from 11 s (6 atoms, 384 k-points, light settings) to 36 s (12 atoms, 144 k-points, light settings) on 4 vCPUs (AMD EPYC), summing to 5.6 min.", "r²SCAN single point, 3 runs (spin-polarised): from 17 s (12 atoms, 484 k-points) to 25 s (24 atoms, 96 k-points, light settings) on 16 vCPUs (AMD EPYC), summing to 66 s.", "r²SCAN single point with band energies (12 atoms, 484 k-points, bands at 120 k-points, spin-polarised): 25 s on 16 vCPUs (AMD EPYC).", "r²SCAN single point with density of states (12 atoms, 98 k-points, 784-point k-mesh for the density of states, spin-polarised): 15 s on 16 vCPUs (AMD EPYC).", "r²SCAN+SOC single point with density of states (12 atoms, 98 k-points, 784-point k-mesh for the density of states): 48 s on 16 vCPUs (AMD EPYC).", "Together these used 1.8 vCPU-hours."]}}